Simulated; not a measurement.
{"formula": "PrFe4P12", "space_group": "Im-3", "property": "the elastic constants, and the bulk, shear and Young's moduli", "method": {"name": "small strains, starting from the crystal as relaxed in AM05", "program": "VASP 6.6.1", "run_in": "AM05", "as_run": ["VASP strained the relaxed crystal, in AM05."], "in_general": "The cell is strained slightly along each independent direction, its atoms are relaxed, and the elastic constants are read from the stresses, in the ground state's own method and magnetic order. The moduli are Hill's means for a dense polycrystal at 0 K. They say how a perfect crystal gives at first, and nothing of when it yields or breaks. Our DFT code, VASP or ABINIT gives the forces and stresses, and our own scripts fit the constants to them. Outside our DFT code they also relax the atoms, and they correct VASP's stress for its cutoff.", "caveats": ["Our PAW files hold the 4f electrons of Pr in the core, as those of a trivalent ion, so its 4f moments and levels are left out unless a method treats that shell by name."]}, "notes": ["VASP strained the relaxed crystal, in AM05."], "structure": {"cell": {"a": 7.714}, "sites": [["Pr", "2a", 0, 0, 0], ["Fe", "8c", 0.25, 0.25, 0.25], ["P", "24g", 0, 0.1533, 0.3528]], "relaxed_in": "AM05", "starting_structure": "a measured one from the Crystallography Open Database"}, "values": {"bulk_modulus_in_GPa": 177, "shear_modulus_in_GPa": 127, "Young's_modulus_in_GPa": 308}, "notes_on_the_results": {"notes": ["Elastic constants in GPa (atoms relaxed under strains of about 2%): C₁₁ = 359, C₁₂ = 85.2, C₄₄ = 121.", "A polycrystal, by Hill's mean: bulk modulus 177 GPa, shear modulus 127 GPa, Young's modulus 308 GPa, Poisson's ratio 0.21."]}, "run_times": {"this_calculation": ["The learned potential PET-OMat, finite-difference Hessian to precondition DFT's relaxation, 2 runs (17 atoms): 13 s each on 4 vCPUs (AMD EPYC).", "VASP, AM05 relaxation in a fixed cell for the elastic constants, 2 runs (17 atoms, 9×9×9 k-mesh, 3 steps): 11 to 17 min each on 32 vCPUs.", "Together these used 15 vCPU-hours."]}}